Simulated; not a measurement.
{"formula": "Y2Ru3Al", "space_group": "R-3m", "property": "magnetic ground state among collinear orders", "method": {"name": "r²SCAN", "program": "dft", "known_error": "On metals with no moment on V to Ni or in an f shell in our tests, it told rightly whether a magnet has a net moment or is an antiferromagnet in 4 of 7, gave moments to 7 of 18 that have no magnetic order, and made weak magnets' moments several times too large. Its competing phases and elements may have used any of our builds. Put on one zero, their energies agreed within 0.13 meV per atom in nine of ten, but about one magnetic run in fifty ended in another state."}, "notes": ["The moments are spins alone, and a site's is that within a sphere whose radius is about 0.4 of its atom's shortest bond.", "The polarisation is averaged over about 0.1 eV.", "r²SCAN can give a metal moments that are too large, or that the real one lacks, and can choose the wrong order."], "caution": "Some of these results are doubtful; see the notes after them.", "structure": {"cell": {"a": 5.43, "c": 12.693}, "sites": [["Y", "6c", 0, 0, 0.3756], ["Ru", "9d", 0.5, 0, 0.5], ["Al", "3a", 0, 0, 0]], "relaxed_in": "r²SCAN", "starting_structure": "a calculated one from the Alexandria database"}, "values": {"magnetic_order": "ferromagnetic", "kind_of_order_is_decided_in_this_method": false, "net_moment_μB_per_formula_unit": 2.02, "magnetisation_T": 0.22, "site_moments_μB": {"Y": -0.13, "Ru": 0.84}, "spin_polarisation_at_fermi_level_percent": 16, "list_of_orders": [{"order": "parallel spins", "energy_meV_per_magnetic_atom": 0}, {"order": "spins opposed in all of the Ru–Ru pairs at 4.51 Å and none at 4.70 Å", "energy_meV_per_magnetic_atom": 5.3}, {"order": "spins opposed in half of the Ru–Ru pairs at 4.51 Å and all at 4.70 Å (0.6 μB on only 2/3 of the Ru)", "energy_meV_per_magnetic_atom": 60}, {"order": "spins opposed in none of the Ru–Ru pairs at 4.51 Å and all at 4.70 Å (0.6 μB on only 2/3 of the Ru)", "energy_meV_per_magnetic_atom": 61}]}, "ground_state": {"method": "r²SCAN", "program": "dft", "energy_above_hull_meV_per_atom": 0}, "notes_on_the_results": {"notes": ["By their coarse meshes of k-points, the list's energies can be several meV off.", "The magnetic order is undecided, since the lowest states are too close to rank with confidence. One of them has opposed spins and no net moment, and the values are for another.", "This is the lowest state found from ten collinear starts. The list's distances and energies, per Ru, are from rougher runs with fewer k-points, on the structure relaxed from parallel spins. With the two compared states relaxed and with the full k-points, the best other state lies 2.8 meV per Ru higher. The list leaves out further states, from +63 up.", "The ground state leaves out spin–orbit coupling, which is strong on Ru, and can change or remove the moments, and with them the order and any gap."]}}